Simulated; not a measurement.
{"formula": "Gd2Fe2I", "space_group": "P6_3/mmc", "property": "plasma frequency and Fermi velocity", "method": {"name": "r²SCAN", "program": "The DFT code and BoltzTraP2 26.3.1", "known_error": "In our tests on 28 metals, its plasma frequencies missed the measured ones by 13% in the median and were mostly too high, most of all in the magnets Fe and FeSn, at 1.7 and 2.6 times the measured."}, "notes": ["BoltzTraP2 interpolated the bands from 510 irreducible k-points. The sums over the Fermi surface are at 300 K, without spin–orbit coupling. The plasma frequency is Drude's, unscreened. All electrons are taken to have one mean free path λ, which isn't calculated. Correlations that make electrons heavier are left out.", "These are the figures of the magnetic order that is given, and can change much with that order.", "The remaining notes are on the crystal's structure and ground state.", "r²SCAN can give a metal moments that are too large, or that the real one lacks, and can choose the wrong order.", "r²SCAN puts the magnetic metals Cr, Fe and Co too low in energy beside many of their compounds, so this crystal's energy above the hull may be too high."], "caution": "The crystal's structure or ground state is in some doubt; see the notes after the results.", "values": {"plasma_frequency_eV": 2.52, "rms_fermi_velocity_1e5_m_per_s": 2.98, "resistivity_times_mean_free_path_1e-16_ohm_m2": 26.5, "lowest_plasma_frequency_eV": 1.05, "highest_plasma_frequency_eV": 3.0, "resistivity_times_mean_free_path_along_best_axis_1e-16_ohm_m2": 19.3, "resistivity_times_mean_free_path_along_worst_axis_1e-16_ohm_m2": 106, "spin_polarisation_of_current_percent": -39}, "structure": {"cell": {"a": 4.081, "c": 17.17}, "sites": [["Gd", "4e", 0, 0, 0.1057], ["Fe", "4f", "1/3", "2/3", 0.5049], ["I", "2c", "1/3", "2/3", 0.25]], "relaxed_in": "r²SCAN", "starting_structure": "a calculated one from the Materials Project"}, "ground_state": {"method": "r²SCAN", "program": "dft", "energy_above_hull_meV_per_atom": 13, "magnetic_order": "ferrimagnetic", "kind_of_order_is_decided_in_this_method": false}, "notes_on_the_results": {"notes": ["The plasma frequency is 3.00 eV in the ab plane and 1.05 along c, with a root mean square of 2.52.", "The resistivity times λ is 19.3 × 10⁻¹⁶ Ω m² in the ab plane and 106 along c, with a harmonic mean of 26.5.", "The mean plasma frequency is 1.39 eV for the majority spin and 2.10 eV for the minority spin, which add in squares. In these sums the two spins have 0.51 and 0.17 states per eV and atom, with root-mean-square velocities of 1.89 and 5.03 × 10⁵ m/s. With one relaxation time, the current's spin polarisation is 39%, in favour of the minority spin.", "The remaining notes are on the crystal's structure and ground state.", "The magnetic order is undecided, since the lowest states are too close to rank with confidence."]}, "run_times": {"this_property": ["r²SCAN single point with band energies, 8 runs (10 atoms, 432 k-points, spin-polarised): from 19 s (bands at 90 k-points) to 56 s (bands at 320 k-points) on 16 vCPUs (AMD EPYC), summing to 5.1 min.", "BoltzTraP2, band interpolation and Boltzmann transport, 4 runs (10 atoms, 12 bands): from 4 s (38 irreducible k-points) to 9 s (510 irreducible k-points) on 4 vCPUs (AMD EPYC), summing to 24 s.", "Together these used 83 vCPU-minutes."]}}